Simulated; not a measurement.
{"formula": "Eu2BiFeO7", "space_group": "Imma", "property": "Bader charges", "method": {"name": "r²SCAN+U (U = 2.5 eV on Fe), with Bader's analysis of the density", "program": "our DFT code", "known_error": "In our tests on over 100 crystals, our DFT code's and VASP's mean charges of an element differed by 0.01 e in the median, and by about 0.3 e at most, in perchlorates, where our DFT code's match a calculation with all the electrons."}, "notes": ["Sites are numbered by element in the order of the structure's list, and are given only where an element's atoms differ by 0.05 e or more.", "A Bader charge is not an oxidation state: in a salt it's usually smaller, and in an alloy it also counts how the atoms share the space.", "Our own script averages the atoms' charges, and gives any maximum of the density on a bond between two like atoms of a non-metal or metalloid to those atoms.", "Electrons between the atoms, as in an electride, count as an atom's unless the density has a maximum there.", "The values leave out spin–orbit coupling.", "The remaining notes are on the crystal's structure and ground state.", "r²SCAN can make the volume of a compound of divalent Eu 5% too small. It also binds trivalent Eu too weakly, by about 0.6 eV for each Eu atom beyond its usual error, in our test against measurement.", "r²SCAN+U can choose the wrong magnetic order, or give one to a crystal that really has none."], "caution": "The crystal's structure or ground state is in some doubt; see the notes after the results.", "structure": {"cell": {"a": 7.367, "b": 7.516, "c": 10.51}, "sites": [["Eu", "4a", 0, 0, 0], ["Eu", "4c", 0.25, 0.25, 0.25], ["Bi", "4b", 0, 0, 0.5], ["Fe", "4d", 0.25, 0.25, 0.75], ["O", "4e", 0, 0.25, 0.1237], ["O", "4e", 0, 0.25, 0.4076], ["O", "4e", 0, 0.25, 0.8233], ["O", "16j", 0.2133, 0.0449, 0.6263]], "relaxed_in": "r²SCAN+U (U = 2.5 eV on Fe)", "starting_structure": "a guess, made by putting other elements into another crystal's structure, and relaxing or resizing it with learned potentials"}, "values": {"mean_charges_e": {"Eu": 2.06, "Bi": 2.6, "Fe": 1.97, "O": -1.24}, "charges_of_unlike_sites_e": {"O1": -1.34, "O2": -1.24, "O3": -1.22, "O4": -1.22}, "mean_basin_volumes_Å3": {"Eu": 15.3, "Bi": 12.7, "Fe": 7.7, "O": 13.5}}, "ground_state": {"method": "r²SCAN+U", "program": "our DFT code", "energy_above_hull_meV_per_atom": 1, "magnetic_order": "ferromagnetic", "kind_of_order_is_decided_in_this_method": false}, "notes_on_the_results": {"notes": ["The remaining notes are on the crystal's structure and ground state.", "Its Eu has a moment of about 6 μB, which marks it as trivalent, or nearly so. The real trivalent ion has no moment in its ground state, since its orbital moment, which is left out here, cancels its spin. r²SCAN+U also puts its one empty majority-spin 4f level at or just above the Fermi level, which closes any real gap or makes it far too narrow.", "The magnetic order is undecided, since the lowest states are too close to rank with confidence.", "r²SCAN puts europium's filled 4f states too high, which often closes a gap, and then makes its magnetic order unreliable. In that functional the crystal's electrons nearly fill whole bands, so the real one may well be a semiconductor."]}, "run_times": {"this_property": ["Our DFT code, r²SCAN+U single point with Bader charges (22 atoms, 300 k-points, spin-polarised): 6.6 min on 16 vCPUs (Intel Xeon)."]}}